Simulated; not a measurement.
{"material": "amorphous La₂Si₂O₇", "defect": "interstitial H", "method": "These results are calculated by density functional theory, in the hybrid HSE06 unless a key names another functional. The film is modelled by 6 periodic cells, with no surface, which were chosen from 8 for a low energy, a wide gap and few dangling bonds. First the learned potential PET-MAD-S 1.6 quenched them from the melt at about 70 K/ps, with springs to keep hot anions from pairing. r²SCAN then aged each by keeping whichever of over 100 local disturbances lowered it, and r²SCAN+rVV10 relaxed it to zero stress. Plain r²SCAN then relaxed its atoms once more. Each site is a random hollow of a cell. The film only relaxes about the defect, and isn't melted or annealed with it, so an impurity that was there during growth may be bonded otherwise. The search can move the defect by a bond or more, and to another place at each charge. Our plane-wave PAW DFT code relaxed each charge at fixed volume and spin, first in r²SCAN (500 eV) from distorted starts and from the neighbouring charges' structures, and then in HSE06 (450 eV) from the best of those, at Γ. Spin–orbit coupling and zero-point motion are left out. Charged cells have Kumagai and Oba's correction, and vertical levels that of Gake et al., both in our own code, with the film's dielectric constants from perturbation theory in r²SCAN, at Γ in one to three of its cells.", "known_error": "In our tests, mostly on vacancies, H and main-group guests in oxides and nitrides, a site's thermodynamic level in HSE06 moved by 0.05 eV in VASP at the same structures (root mean square), by 0.2 in a cell four times as large, and by 0.2 with 60% more starts, which moved a mean of six sites by 0.1. Most hardly moved, and a few by 1 eV or more. Those starts moved HSE06's vertical levels by 0.4 eV, and formation energies in both HSE06 and r²SCAN by 0.2, apart from two sites in Si₃N₄. Where we compared them, HSE06's gaps of such cells lay from about 1.5 eV under measured ones (SiO₂ and AlN) to about 1 over (Nb₂O₅), so whether a level near an edge is in a real film's gap isn't settled.", "check_against_measurements": "In HSE06, eleven vertical levels in amorphous oxides were 0.9 eV from measured absorption, photoemission and detrapping energies (root mean square), which misses our bar of 0.6, though an absorption also has the attraction that these leave out. The error in a change was 1.2 eV, against 2.1 for predicting none. HSE06's thermodynamic levels in two silicate glasses failed against redox potentials in melts: under 80% of pairs were in order, and changes were worse than predicting none. A melt compensates each charge and these cells don't, and the errors follow the defect's charge, by about 1 eV for each unit.", "definitions": "A level is the Fermi level at which two relaxed charges are equal in energy, whatever barrier lies between them. A vertical level keeps the atoms of its first charge, and has no attraction between electron and hole. Each method's edges are its own highest filled and lowest empty levels of the same cell with nothing added. They can be tail states, and they and the film's own traps can lie on the miscoordinated atoms that a fast quench leaves. U is the level at which a charge gains an electron less that at which it loses one. It is given only at sites where every carrier is on or beside the defect, so its mean needn't be the difference of the mean levels. A carrier counts as spread if under about half of it lies in a sphere of 15 atoms' volume. So small a cell can't hold a shallow, hydrogen-like state. A state with no unpaired electron is spin-restricted. Each method has its own state of each charge, which is the lowest that it found, except that one with a spread carrier has to be 0.7 eV lower to count, and one with a carrier trapped elsewhere 0.5 eV. Charges that weren't tried can be lower, as the film itself can trap further carriers. A bond is any contact within 0.45 Å of the covalent radii's sum that no third atom bridges at over 80°. Formation energies have the Fermi level at the method's own valence edge, and exchange atoms with H₂ molecules. They leave out what the glass itself gained, where undoing the defect shows a gain. An atom's spin or share is that in its Voronoi cell.", "charges_tried": ["+1", "0", "−1"], "site": "6 of 6", "place_angstrom": [2.09, 6.02, 6.24], "the_host_cells_atoms_by_number_of_bonds_in_r2scan": {"La": {"6": 3, "7": 9, "8": 8}, "O": {"2": 5, "3": 45, "4": 20}, "Si": {"4": 20}}, "structure_before_relaxing_made_from_the_r2scan_host": {"lattice_angstrom": [[11.977, -0.311, 0.285], [-0.309, 11.547, -0.32], [0.277, -0.315, 11.584]], "positions_angstrom": {"La1": [6.48, 7.74, 9.42], "La2": [6.66, 2.02, 5.07], "La3": [6.73, 9.96, 1.28], "La4": [5.47, 8.17, 4.59], "La5": [9.79, 0.38, -0.18], "La6": [0.75, 9.2, 0.28], "La7": [9.28, 1.43, 8.03], "La8": [9.36, 7.27, 3.29], "La9": [0.95, -0.21, 9.03], "La10": [10.35, 4.17, 1.32], "La11": [0.18, 10.12, 3.99], "La12": [3.38, 5.8, 7.99], "La13": [4.55, 1.27, 8.06], "La14": [1.19, 6.81, 2.99], "La15": [9.71, 8.81, 7.21], "La16": [10.14, 1.26, 3.69], "La17": [2.3, 3.26, 2.92], "La18": [10.43, 4.46, 5.61], "La19": [10.85, 5.68, 9.47], "La20": [4.13, 1.22, 0.53], "O21": [10.9, 0.72, 9.35], "O22": [4.3, 6.11, 5.93], "O23": [7.11, 6.42, 4.7], "O24": [6.88, 0.84, 7.22], "O25": [5.88, 3.31, 6.88], "O26": [1.76, 9.28, 9.64], "O27": [8.2, 0.31, 10.0], "O28": [4.76, 9.42, 2.6], "O29": [12.27, -0.19, 2.82], "O30": [6.24, 9.87, 10.7], "O31": [9.47, 3.77, 10.65], "O32": [1.03, 2.46, 6.84], "O33": [11.06, 7.54, 11.03], "O34": [10.6, 5.21, 3.43], "O35": [10.61, 9.65, 9.42], "O36": [6.36, 10.16, 8.28], "O37": [7.37, 7.7, 7.06], "O38": [9.0, 10.79, 2.36], "O39": [4.6, 4.47, 3.8], "O40": [3.07, 10.6, 7.9], "O41": [2.05, 1.42, 4.75], "O42": [12.03, 2.73, 4.66], "O43": [4.12, 8.09, 8.87], "O44": [1.0, 4.77, 1.53], "O45": [1.9, 1.77, 1.2], "O46": [6.54, 0.85, 1.4], "O47": [1.96, 8.95, 2.43], "O48": [4.11, 1.54, 3.18], "O49": [1.06, 5.03, 7.97], "O50": [8.48, 10.72, 6.93], "O51": [2.17, 5.01, 4.57], "O52": [11.52, 7.1, 7.72], "O53": [6.55, 3.22, 2.64], "O54": [7.26, 5.24, 10.86], "O55": [7.47, 9.0, 3.43], "O56": [11.27, 1.8, 1.48], "O57": [9.02, 2.71, 5.3], "O58": [3.42, 3.42, 8.47], "O59": [4.2, 3.59, 1.38], "O60": [4.5, 0.99, 5.71], "O61": [8.79, 9.69, -0.13], "O62": [8.8, 2.25, 1.72], "O63": [9.44, 6.7, 5.76], "O64": [9.03, 7.57, 9.39], "O65": [5.59, 0.6, 10.04], "O66": [7.43, 3.43, 8.99], "O67": [1.95, 6.67, 11.94], "O68": [12.51, -0.58, 11.76], "O69": [2.17, 8.09, 7.31], "O70": [0.2, 9.83, 6.65], "O71": [2.98, 1.52, 10.12], "O72": [0.68, 7.87, 5.06], "O73": [5.75, 5.52, 8.5], "O74": [10.85, 3.44, 7.93], "O75": [9.69, 9.52, 4.64], "O76": [3.6, 6.93, 3.56], "O77": [2.86, 10.77, 3.8], "O78": [0.92, 2.81, 9.33], "O79": [5.92, 5.64, 1.75], "O80": [5.99, 10.03, 5.71], "O81": [2.6, 4.29, 10.76], "O82": [3.07, 10.71, 0.98], "O83": [12.04, 4.78, 11.23], "O84": [7.89, 5.05, 6.98], "O85": [8.52, 6.01, 1.39], "O86": [11.41, 8.09, 2.69], "O87": [8.15, 0.09, 4.7], "O88": [11.52, 0.4, 5.7], "O89": [6.63, 7.78, 0.38], "O90": [7.19, 2.75, 11.6], "Si91": [0.62, 1.9, 5.38], "Si92": [2.9, 9.1, 8.48], "Si93": [7.22, 2.29, 1.43], "Si94": [6.64, 4.35, 7.83], "Si95": [7.87, 3.77, 10.53], "Si96": [0.68, 8.25, 6.63], "Si97": [6.78, -0.47, 9.98], "Si98": [7.84, 6.48, 6.12], "Si99": [3.25, 9.93, 2.38], "Si100": [8.46, 10.24, 3.81], "Si101": [5.3, 4.27, 2.32], "Si102": [7.05, 6.28, 0.76], "Si103": [0.5, 1.01, 1.19], "Si104": [1.53, 5.15, 11.66], "Si105": [9.93, 8.52, 10.4], "Si106": [0.46, 3.54, 7.94], "Si107": [3.66, 5.65, 4.53], "Si108": [6.85, 10.77, 6.81], "Si109": [3.55, 0.76, 4.46], "Si110": [2.51, 3.01, 9.75], "H111": [2.09, 6.02, 6.24]}}, "gap_in_hse06_ev": 5.77, "gap_in_r2scan_ev": 4.46, "levels": [{"charges": "+1/0", "above_valence_edge_in_hse06_ev": 4.78, "below_conduction_edge_in_hse06_ev": 0.98, "above_valence_edge_in_r2scan_ev": 4.23, "notes_on_hse06": ["Here a carrier lies mainly on the film's atoms beyond the defect's first neighbours at charge 0, in a trap that the film has anyway or that the defect made."]}, {"charges": "0/−1", "above_valence_edge_in_hse06_ev": 2.68, "below_conduction_edge_in_hse06_ev": 3.09, "above_valence_edge_in_r2scan_ev": 1.5, "notes_on_hse06": ["Here a carrier lies mainly on the film's atoms beyond the defect's first neighbours at charge 0, in a trap that the film has anyway or that the defect made."]}, {"charges": "+1/−1", "above_valence_edge_in_hse06_ev": 3.73, "below_conduction_edge_in_hse06_ev": 2.04, "above_valence_edge_in_r2scan_ev": 2.87}], "vertical_levels": [{"from_charge": "−1", "to_charge": "0", "above_valence_edge_in_hse06_ev": 0.11, "below_conduction_edge_in_hse06_ev": 5.66}], "states_in_hse06": [{"charge": "+1", "unpaired_electrons": 0, "carriers": "on or beside the defect", "lowest_of_the_charges_tried_at_fermi_levels": "below 3.73 eV", "formation_energy_in_hse06_ev": -3.17, "formation_energy_in_r2scan_ev": -2.27, "correction_included_in_hse06_ev": 0.11, "bonds_of_the_added_H": "O at 1.00 Å", "unpaired_electrons_tried_in_either_method": [0], "starts": {"HSE06": 2, "r²SCAN": 25}, "largest_force_ev_per_angstrom": 0.036, "relaxed_positions_of_atoms_that_moved_over_0.15_angstrom": {"La6": [0.91, 9.08, 0.15], "La7": [9.31, 1.45, 8.19], "La8": [9.49, 7.36, 3.21], "La12": [3.28, 5.8, 8.62], "La13": [4.56, 1.13, 7.96], "La14": [1.19, 6.83, 3.18], "La17": [2.28, 3.27, 2.74], "O22": [4.0, 5.18, 6.27], "O23": [6.77, 6.39, 4.95], "O32": [1.08, 2.8, 6.57], "O40": [3.13, 10.55, 7.74], "O42": [11.98, 2.72, 4.44], "O44": [1.32, 5.13, 1.46], "O47": [2.22, 8.66, 2.21], "O48": [4.02, 1.49, 3.02], "O49": [1.06, 5.06, 8.15], "O51": [2.05, 4.92, 4.43], "O57": [8.99, 2.81, 5.13], "O58": [3.49, 3.29, 8.46], "O60": [4.52, 0.95, 5.55], "O63": [9.32, 6.67, 5.61], "O67": [2.1, 6.57, 10.95], "O68": [12.47, -0.72, 11.83], "O71": [2.91, 1.29, 10.0], "O76": [3.57, 6.96, 4.28], "O77": [2.78, 10.73, 3.65], "O78": [0.95, 2.63, 9.09], "O81": [2.54, 4.02, 10.69], "O83": [12.0, 4.62, 11.29], "Si91": [0.64, 2.0, 5.25], "Si104": [1.58, 5.13, 11.45], "Si107": [3.55, 5.43, 4.72], "Si110": [2.49, 2.79, 9.62], "H111": [4.68, 4.46, 6.42]}}, {"charge": "0", "unpaired_electrons": 1, "carriers": "some trapped elsewhere in the film", "formation_energy_in_hse06_ev": 1.61, "formation_energy_in_r2scan_ev": 1.96, "bonds_of_the_added_H": "O at 1.00 Å", "atoms_with_most_spin": [{"atom": "La16", "spin": 0.26, "from_the_added_atom_angstrom": 6.9, "bonds": "O at 2.46, O at 2.52, O at 2.54, O at 2.56, O at 2.57, O at 2.58, O at 2.60, O at 2.72 Å"}, {"atom": "La10", "spin": 0.21, "from_the_added_atom_angstrom": 7.5, "bonds": "O at 2.35, O at 2.43, O at 2.52, O at 2.55, O at 2.57, O at 2.57 Å"}, {"atom": "La18", "spin": 0.19, "from_the_added_atom_angstrom": 5.8, "bonds": "O at 2.27, O at 2.38, O at 2.48, O at 2.60, O at 2.66, O at 3.01 Å"}], "other_minima": [{"uncorrected_energy_over_this_in_hse06_ev": 0.51, "unpaired_electrons": 1, "carriers": "on or beside the defect"}], "unpaired_electrons_tried_in_either_method": [1], "starts": {"HSE06": 2, "r²SCAN": 28}, "largest_force_ev_per_angstrom": 0.013, "relaxed_positions_of_atoms_that_moved_over_0.15_angstrom": {"La4": [5.5, 8.31, 4.49], "La6": [0.94, 9.1, 0.15], "La8": [9.6, 7.46, 3.15], "La10": [10.22, 4.17, 1.41], "La11": [0.15, 10.33, 4.1], "La12": [3.29, 5.82, 8.65], "La14": [1.23, 6.88, 3.2], "La17": [2.24, 3.27, 2.77], "La18": [10.32, 4.42, 5.4], "O22": [3.99, 5.16, 6.29], "O23": [6.71, 6.4, 4.98], "O26": [1.87, 9.4, 9.6], "O28": [4.86, 9.53, 2.5], "O29": [12.24, 0.01, 2.92], "O32": [1.19, 2.78, 6.62], "O34": [10.84, 5.51, 3.35], "O37": [7.51, 7.73, 7.17], "O40": [3.15, 10.57, 7.74], "O41": [1.96, 1.19, 4.79], "O42": [12.06, 2.7, 4.51], "O44": [1.45, 5.18, 1.49], "O45": [1.84, 1.79, 1.05], "O47": [2.38, 8.53, 2.07], "O48": [3.89, 1.48, 3.06], "O49": [1.08, 5.08, 8.17], "O51": [2.07, 4.93, 4.45], "O57": [8.95, 2.62, 5.5], "O60": [4.5, 0.9, 5.54], "O63": [9.29, 6.68, 5.55], "O67": [2.1, 6.57, 10.91], "O71": [2.9, 1.3, 9.99], "O72": [0.66, 8.05, 5.1], "O76": [3.59, 6.96, 4.32], "O77": [2.79, 10.63, 3.62], "O78": [0.94, 2.67, 9.12], "O81": [2.56, 4.03, 10.72], "O83": [12.02, 4.63, 11.38], "O86": [11.66, 8.34, 2.7], "O88": [11.46, 0.57, 5.89], "Si99": [3.31, 9.83, 2.22], "Si104": [1.61, 5.14, 11.48], "Si107": [3.57, 5.43, 4.74], "Si109": [3.47, 0.66, 4.35], "Si110": [2.49, 2.82, 9.64], "H111": [4.66, 4.43, 6.45]}}, {"charge": "−1", "unpaired_electrons": 0, "lowest_of_the_charges_tried_at_fermi_levels": "above 3.73 eV", "formation_energy_in_hse06_ev": 4.29, "formation_energy_in_r2scan_ev": 3.46, "correction_included_in_hse06_ev": 0.09, "bonds_of_the_added_H": "La at 2.38, La at 2.47, La at 2.53, La at 2.73 Å", "other_minima": [{"uncorrected_energy_over_this_in_hse06_ev": 0.31, "unpaired_electrons": 0}, {"uncorrected_energy_over_this_in_hse06_ev": 2.55, "unpaired_electrons": 0, "carriers": "some trapped elsewhere in the film"}], "unpaired_electrons_tried_in_either_method": [0], "starts": {"HSE06": 3, "r²SCAN": 19}, "largest_force_ev_per_angstrom": 0.039, "relaxed_positions_of_atoms_that_moved_over_0.15_angstrom": {"La10": [10.23, 4.06, 1.39], "La18": [10.25, 4.3, 5.53], "O34": [9.67, 3.51, 3.51], "O46": [6.39, 0.82, 1.24], "O57": [8.98, 2.42, 5.92], "O62": [8.74, 2.06, 1.34], "O84": [7.8, 5.03, 6.81], "O90": [7.07, 2.79, 11.5], "Si93": [7.16, 2.22, 1.25], "H111": [-1.02, 5.94, 3.21]}}]}